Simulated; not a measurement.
{"formula": "AgCrBr4", "space_group": "P2/m", "property": "magnetic ground state among collinear orders", "method": {"name": "r²SCAN+U+rVV10 (U = 1 eV on Cr)", "program": "dft", "known_error": "On oxides and halides with a U in our tests, it told rightly whether a magnet has a net moment or is an antiferromagnet in 158 of 184, missed measured ordered moments by 0.3 μB on average, and gave an order to 10 of 11 that really have none. Its competing phases and elements may have used any of our builds. Put on one zero, their energies agreed within 0.13 meV per atom in nine of ten, but about one magnetic run in fifty ended in another state."}, "notes": ["The moments are spins alone, and a site's is that within a sphere whose radius is about 0.4 of its atom's shortest bond.", "A label such as Br1 counts that element's sites, in the structure's order.", "In our tests on five chlorides and bromides, the gap in r²SCAN with a U was up to 1.5 eV too narrow."], "caution": "Some of these results are doubtful; see the notes after them.", "values": {"magnetic_order": "antiferromagnetic", "kind_of_order_is_decided_in_this_method": false, "net_moment_μB_per_formula_unit": 0.0, "site_moments_μB": {"Cr": [2.94, -2.94], "Br1": [0.07, -0.07], "Br2": [0.03, -0.03]}, "list_of_orders": [{"order": "the ground state's order (spins opposed in none of the Cr–Cr pairs at 3.73 Å, none at 6.03 Å and all at 7.04 Å)", "energy_meV_per_magnetic_atom": -0.8}, {"order": "spins opposed in none of the Cr–Cr pairs at 3.73 Å, none at 6.03 Å and half at 7.04 Å", "energy_meV_per_magnetic_atom": -0.4}, {"order": "parallel spins", "energy_meV_per_magnetic_atom": 0}, {"order": "spins opposed in none of the Cr–Cr pairs at 3.73 Å, all at 6.03 Å and all at 7.04 Å", "energy_meV_per_magnetic_atom": 2.3}, {"order": "spins opposed in all of the Cr–Cr pairs at 3.73 Å, all at 6.03 Å and none at 7.04 Å", "energy_meV_per_magnetic_atom": 23}]}, "structure": {"cell": {"a": 6.026, "b": 3.729, "c": 7.035, "beta": 89.09}, "sites": [["Ag", "1a", 0, 0, 0], ["Cr", "1f", 0, 0.5, 0.5], ["Br", "2m", 0.238, 0, 0.6364], ["Br", "2n", 0.2468, 0.5, 0.2079]], "relaxed_in": "r²SCAN+U+rVV10 (U = 1 eV on Cr)", "starting_structure": "a calculated one from the Alexandria database"}, "ground_state": {"method": "r²SCAN+U+rVV10", "program": "dft", "energy_above_hull_meV_per_atom": 54}, "notes_on_the_results": {"notes": ["By their coarse meshes of k-points, the list's energies can be several meV off.", "The magnetic order is undecided, since the lowest states are too close to rank with confidence. One of them has a net moment of 3.0 μB per formula unit, and the values are for another. Spins are parallel out to 6.03 Å, and opposed in all of the Cr–Cr pairs at 7.04 Å and in none at 7.09 Å. The spins form alternating (001) layers, 7.0 Å apart.", "This is the lowest state found from 16 collinear starts. The list's distances and energies, per Cr, are from rougher runs with fewer k-points, on the structure relaxed from parallel spins. With the full k-points, and relaxed only where that promised a gain, this state lies 0.7 meV per Cr below parallel spins. Relaxing this order promised next to no gain, so its structure is the one to which the parallel start relaxed. The gap depends on the order: in r²SCAN+U+rVV10 and on the same k-points, another state, with a net moment of 3.0 μB per formula unit, has a gap that is 0.09 eV narrower. The list leaves out further states, from +3.1 up."]}}